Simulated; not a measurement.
{"formula": "MgIr6P4", "space_group": "P-6m2", "property": "relaxed structure and formation energy", "method": {"name": "r²SCAN", "program": "our DFT code", "known_error": "On compounds other than oxides and halides in our tests, it missed measured formation enthalpies by 0.06 eV per atom and volumes by 1.6% on average. Its competing phases and elements may have used any of our builds. Put on one zero, their energies agreed within 0.13 meV per atom in nine of ten, but about one magnetic run in fifty ended in another state."}, "notes": ["A learned potential took the relaxation's first steps, and DFT finished it. No distortion of lower symmetry was looked for, except any that an order of spins or orbitals brings, so the crystal may be unstable against one.", "The values with spin–orbit coupling rest on a further run, with no atom moved. All the others leave it out. In our tests on six compounds, our DFT code and VASP differed by 0.01 eV per atom on average in the coupling's effect on the formation energy.", "The hull is built from a list of measured and predicted phases of these elements, in the same method. Most of those were relaxed by a learned potential and then loosely by DFT, which in a few left the potential's cell as it was.", "In our tests the cohesive energies of 22 transition metals missed by 0.4 eV per atom on average, and a compound carries its elements' errors in proportion.", "The states at the Fermi level are averaged over about 0.1 eV.", "A label such as Ir1 counts that element's sites, in the structure's order.", "The formation energy is relative to hcp Mg, fcc Ir and black P (measured enthalpies usually start from red P or else from white P, which lies higher).", "Our list of phases has no other structure of this formula, so none was compared."], "values": {"formation_energy_eV_per_atom": -0.476, "energy_above_hull_meV_per_atom": 113, "cohesive_energy_eV_per_atom": 5.75, "band_gap_eV": 0.0, "states_at_fermi_level_per_eV_per_atom": 0.43, "unenhanced_sommerfeld_coefficient_mJ_per_K2_per_mol_of_atoms": 1.02, "density_g_per_cm3": 13.93, "volume_Å3_per_atom": 14.11, "magnetic_order": "none", "formation_energy_with_spin_orbit_eV_per_atom": -0.443, "band_gap_with_spin_orbit_eV": 0.0, "states_at_fermi_level_with_spin_orbit_per_eV_per_atom": 0.41, "dimensions_of_bonding": 3, "is_polar": false, "nearest_neighbours_Å": {"Ir–P": 2.28, "Mg–P": 2.9}, "neighbours": {"Mg": "6 P at 2.90 Å and 6 Ir at 2.94 Å [MgP₆ trigonal prism]", "Ir1": "5 P (1 at 2.40 and 4 at 2.51 Å) and 6 Ir (4 at 2.82 and 2 at 2.85 Å)", "Ir2": "4 P (2 at 2.28 and 2 at 2.52 Å), 6 Ir (4 at 2.82 and 2 at 3.02 Å) and 2 Mg at 2.94 Å [IrP₄ tetrahedron, uneven bonds, angles 93 to 118°]", "P1": "9 Ir (3 at 2.40 and 6 at 2.52 Å)", "P2": "6 Ir (2 at 2.28 and 4 at 2.51 Å) and 2 Mg at 2.90 Å"}, "shortest_distances_of_other_pairs_Å": {"Mg–Mg": 3.65}, "lowest_mixture_of_other_formulas": [{"formula": "Ir2P", "space_group": "Fm-3m", "share_of_atoms": 0.545, "formation_energy_eV_per_atom": -0.475, "structure_is_from": "the Materials Project"}, {"formula": "Mg4Ir7P6", "space_group": "Im-3m", "share_of_atoms": 0.386, "formation_energy_eV_per_atom": -0.708, "structure_is_by_analogy": true}, {"formula": "IrP2", "space_group": "P2_1/c", "share_of_atoms": 0.068, "formation_energy_eV_per_atom": -0.829, "structure_is_from": "the Materials Project"}], "energy_above_that_mixture_meV_per_atom": 113}, "structure": {"cell": {"a": 7.008, "c": 3.649}, "sites": [["Mg", "1a", 0, 0, 0], ["Ir", "3j", 0.5311, 0.4689, 0], ["Ir", "3k", 0.1896, 0.8104, 0.5], ["P", "1c", "1/3", "2/3", 0], ["P", "3k", 0.8146, 0.1854, 0.5]], "relaxed_in": "r²SCAN", "before_relaxation": {"source": "a calculated one from the Alexandria database", "space_group": "P-6m2", "cell": {"a": 7.071, "c": 3.663}, "sites": [["Mg", "1a", 0, 0, 0], ["Ir", "3j", 0.5317, 0.4683, 0], ["Ir", "3k", 0.1892, 0.8108, 0.5], ["P", "1c", "1/3", "2/3", 0], ["P", "3k", 0.8134, 0.1866, 0.5]]}}, "notes_on_the_results": {"notes": ["Through its 6 P, Mg shares faces with 2 Mg, edges with 12 Ir, and corners with 12 Ir. Through its 5 P, Ir1 shares edges with 2 Mg and 8 Ir, and corners with 4 Mg and 12 Ir (Ir–P–Ir 120 to 134°). Through its 4 P, Ir2 shares edges with 2 Mg and 6 Ir, and corners with 14 Ir (Ir–P–Ir 93 to 140°).", "The relaxed crystal is itself among the listed phases, one built by analogy.", "No lower state came from starting with parallel spins."]}, "run_times": {"relaxation_and_ground_state": ["The learned potential PET-MAD, first guess at the structure, which DFT may not use (11 atoms): 12 s on 4 vCPUs (Intel Xeon).", "Our DFT code, r²SCAN single point, 5 runs (11 atoms): from 10 s (250 k-points, light settings) to 25 s (686 k-points) on 4 vCPUs (Intel Xeon), summing to 86 s.", "Our DFT code, r²SCAN relaxation (11 atoms, 270 k-points, 6 steps): 28 s on 4 vCPUs (Intel Xeon).", "Our DFT code, r²SCAN single point with band energies (11 atoms, 396 k-points, bands at 148 k-points): 13 s on 16 vCPUs (Intel Xeon).", "Our DFT code, r²SCAN single point with density of states (11 atoms, 128 k-points, 1,024-point k-mesh for the density of states): 22 s on 4 vCPUs (Intel Xeon).", "Our DFT code, r²SCAN+SOC single point with density of states (11 atoms, 128 k-points, 1,024-point k-mesh for the density of states): 22 s on 16 vCPUs (Intel Xeon).", "Together these used 19 vCPU-minutes."]}}